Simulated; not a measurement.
{"material": "amorphous Al₀.₇Si₀.₃O₁.₆₅ on GaN", "family": "amorphous insulators on GaN and silicon carbide", "design": {"channel": "GaN", "host": "Al", "guest": "Si", "share": 0.3, "nitrogen": 0}, "what": "one cell of amorphous Al₀.₇Si₀.₃O₁.₆₅", "formula": "Al32O76Si14", "method": "Quenched from the melt with the learned potential PET-MAD, which also gave the vibrations, and relaxed with its cell in r²SCAN (our DFT code). The gap with vibrations is from one snapshot, so its difference from the gap at rest is noisy. A gap is at Γ. It passes over one filled level for every 20 anions, and up to as many empty ones that are spread over fewer than ten atoms. Our DFT code is version 0.2.0, and VASP is version 6.6.1, in our patched build r10. PET-MAD gives forces in two ways, as the gradient of its energy and by a quicker direct prediction, which needn't agree with it. This cell was quenched with the gradient, and the glasses in the method's own check against measurements with the direct forces. The optical permittivity is from r²SCAN in VASP.", "check_against_measurements": {"summary": "Barriers for holes were compared with 18 photoemission values from three groups, mostly of simple oxides on GaN. A change of insulator within one group's values was 0.63 eV off, against 1.03 eV for predicting no change, but among the metal oxides alone it was hardly better than predicting no change. Barriers for electrons failed the same check (1.6 eV off, no better than no change), and oxynitrides, the interface's own dipole and the other properties are unchecked.", "properties": {"barrier for holes": {"bar": "missed, with an error in a change of 0.63 eV, where 0.5 was allowed and predicting no change gives 1.03", "least_change_taken_as_resolved": "0.65 eV"}}, "failed": {"barrier for electrons": "an error in a change of 1.63 eV, against a bar of 0.50 and 1.60 for predicting no change"}}, "known_limit": "Against 12 measured cases on GaN and SiC, ten of this method's conduction edges were within about 0.8 eV, as often high as low. MgO's was about 3 eV too low, and that of an oxide of Al and Ti 1.5 eV too high. So a change in the barrier for electrons between insulators was no better than predicting none.", "caveats": ["By our own rule, a cell is partly crystallised if its cations' strongest Bragg peak is over half a perfect crystal's. Glassy ones have 0.15 to 0.4 of it, and some lie between.", "The hybrid's gaps of these glasses can miss those of real films by about 2 eV either way. Silica's is 9.9 eV against a measured 8.9 (Afanas'ev and Stesmans, 2000), and MgO's barriers on GaN are 2.3 eV for holes and 0.1 for electrons, against a measured 1.2 and 2.8 (Supardan and colleagues, 2019)."], "quench_ps": 14.4, "partly_crystallised": false, "density_g_cm3": 2.6, "optical_permittivity_zz": 2.389, "gap_ev": {"r2scan": 4.326, "hse06": 5.408, "dielectric_dependent_pbe0": 7.861, "dielectric_dependent_pbe0_with_vibrations": 7.407}, "cations": {"Al": {"anions_around": 4.281, "median_bond_angstrom": 1.787}, "Si": {"anions_around": 4.0, "median_bond_angstrom": 1.618}}, "largest_force_left_ev_angstrom": 0.03, "structure_from_learned_potential": {"lattice_angstrom": [[11.679, 0.0, 0.0], [0.0, 11.679, 0.0], [0.0, 0.0, 11.679]], "sites_fractional": [["Al", 0.4429, 0.8504, 0.419], ["Al", 0.5672, 0.572, 0.0056], ["O", 0.6228, 0.7825, 0.736], ["Al", 0.6525, 0.4295, 0.4754], ["O", 0.8652, 0.1516, 0.308], ["O", 0.4684, 0.1679, 0.9052], ["O", 0.7199, 0.7488, 0.3074], ["Si", 0.9851, 0.8511, 0.2401], ["Si", 0.9332, 0.8076, 0.7675], ["O", 0.7976, 0.3436, 0.8199], ["Al", 0.8583, 0.2571, 0.1969], ["O", 0.6301, 0.8404, 0.1222], ["Al", 0.674, 0.1219, 0.6257], ["O", 0.3312, 0.4628, 0.7419], ["O", 0.5421, 0.183, 0.5966], ["O", 0.6745, 0.9764, 0.6509], ["Al", 0.446, 0.5047, 0.4338], ["Si", 0.2704, 0.534, 0.6442], ["O", 0.8599, 0.8584, 0.1801], ["Si", 0.9353, 0.3476, 0.774], ["O", 0.9327, 0.2177, 0.0767], ["O", 0.8749, 0.1188, 0.884], ["O", 0.9299, 0.2597, 0.6601], ["O", 0.963, 0.4719, 0.7307], ["O", 0.4681, 0.5543, 0.897], ["Si", 0.6969, 0.7005, 0.8184], ["O", 0.2974, 0.1836, 0.0623], ["O", 0.3078, 0.7061, 0.1737], ["Al", 0.6813, 0.4274, 0.754], ["O", 0.6742, 0.2098, 0.9906], ["O", 0.4458, 0.9733, 0.7491], ["Al", 0.0391, 0.153, 0.614], ["Al", 0.7568, 0.2024, 0.8669], ["O", 0.72, 0.3087, 0.1795], ["O", 0.5279, 0.0593, 0.1159], ["Al", 0.7191, 0.862, 0.5575], ["O", 0.1988, 0.6393, 0.7007], ["O", 0.5354, 0.3689, 0.7783], ["Al", 0.5754, 0.0876, 0.9836], ["Al", 0.2025, 0.7872, 0.0965], ["O", 0.2592, 0.0049, 0.8896], ["O", 0.2574, 0.8489, 0.7464], ["O", 0.3487, 0.2182, 0.6991], ["Al", 0.4983, 0.2155, 0.4553], ["O", 0.0657, 0.0764, 0.7296], ["Al", 0.1098, 0.0048, 0.844], ["O", 0.6524, 0.1662, 0.7689], ["Si", 0.2189, 0.5294, 0.2997], ["O", 0.8097, 0.952, 0.4655], ["O", 0.5144, 0.6065, 0.139], ["O", 0.3661, 0.5342, 0.3029], ["O", 0.7684, 0.3691, 0.4068], ["O", 0.9675, 0.3681, 0.4753], ["Al", 0.7516, 0.0783, 0.3857], ["O", 0.1576, 0.2397, 0.5697], ["Al", 0.8751, 0.6821, 0.439], ["O", 0.6472, 0.4435, 0.008], ["O", 0.2541, 0.0408, 0.5899], ["O", 0.0721, 0.7717, 0.1752], ["Al", 0.4915, 0.2116, 0.7455], ["Al", 0.1163, 0.3677, 0.5019], ["Al", 0.9588, 0.9243, 0.5145], ["O", 0.15, 0.472, 0.6021], ["Al", 0.1569, 0.7434, 0.8156], ["O", 0.5991, 0.1413, 0.3675], ["Si", 0.635, 0.3232, 0.0743], ["Al", 0.2284, 0.0549, 0.0387], ["O", 0.4269, 0.8455, 0.9298], ["O", 0.8716, 0.5763, 0.3426], ["O", 0.0113, 0.2927, 0.8754], ["O", 0.9525, 0.371, 0.2386], ["O", 0.2316, 0.9324, 0.1105], ["O", 0.5883, 0.5634, 0.4487], ["O", 0.8195, 0.7663, 0.8351], ["O", 0.0324, 0.877, 0.8388], ["O", 0.104, 0.856, 0.5395], ["O", 0.0297, 0.9744, 0.2775], ["O", 0.9684, 0.7965, 0.3823], ["O", 0.1731, 0.6385, 0.3668], ["O", 0.5169, 0.3679, 0.4439], ["O", 0.1951, 0.7386, 0.9542], ["Al", 0.8927, 0.4373, 0.3564], ["O", 0.0144, 0.6936, 0.7598], ["Si", 0.289, 0.1719, 0.5834], ["Si", 0.4006, 0.2496, 0.0044], ["Si", 0.9773, 0.1797, 0.9552], ["O", 0.8952, 0.8655, 0.646], ["O", 0.36, 0.3574, 0.9293], ["Si", 0.4231, 0.4412, 0.84], ["Si", 0.3528, 0.9139, 0.8345], ["O", 0.328, 0.8166, 0.5033], ["O", 0.0855, 0.0915, 0.9703], ["O", 0.7717, 0.1676, 0.5235], ["O", 0.4991, 0.2957, 0.0941], ["O", 0.6938, 0.9792, 0.2752], ["O", 0.4802, 0.7205, 0.3339], ["O", 0.621, 0.9618, 0.9091], ["O", 0.1705, 0.4723, 0.1835], ["O", 0.9983, 0.6428, 0.5325], ["Al", 0.5866, 0.9254, 0.7619], ["Al", 0.0979, 0.7305, 0.4523], ["O", 0.6323, 0.7027, 0.9459], ["O", 0.5805, 0.8345, 0.4896], ["Si", 0.4205, 0.6542, 0.2252], ["O", 0.3547, 0.5474, 0.5391], ["Al", 0.566, 0.8391, 0.9914], ["O", 0.1057, 0.2093, 0.2894], ["Al", 0.6272, 0.7083, 0.416], ["Al", 0.1047, 0.3486, 0.2456], ["Al", 0.0443, 0.5791, 0.6631], ["Al", 0.548, 0.0351, 0.2599], ["O", 0.3517, 0.2052, 0.4656], ["O", 0.1806, 0.4123, 0.376], ["O", 0.7023, 0.5696, 0.7799], ["O", 0.7174, 0.3919, 0.61], ["O", 0.7556, 0.7162, 0.521], ["Al", 0.0127, 0.1066, 0.3363], ["Si", 0.7263, 0.8528, 0.2186], ["O", 0.004, 0.0728, 0.4905], ["Al", 0.2441, 0.8951, 0.5917], ["Al", 0.835, 0.3063, 0.5373], ["O", 0.443, 0.9658, 0.3316]]}, "structure_after_r2scan": {"lattice_angstrom": [[11.392, -0.038, -0.2], [-0.038, 11.868, 0.027], [-0.2, 0.027, 11.684]], "sites_fractional": [["Al", 0.438, 0.8568, 0.4144], ["Al", 0.5661, 0.5701, 0.0129], ["O", 0.6175, 0.7859, 0.7459], ["Al", 0.6778, 0.4518, 0.4562], ["O", 0.8679, 0.1415, 0.305], ["O", 0.4722, 0.1652, 0.9067], ["O", 0.7263, 0.7441, 0.315], ["Si", 0.9822, 0.8434, 0.2295], ["Si", 0.9287, 0.8036, 0.7813], ["O", 0.7991, 0.3505, 0.8158], ["Al", 0.8645, 0.2523, 0.2017], ["O", 0.6148, 0.8361, 0.1322], ["Al", 0.6768, 0.1187, 0.631], ["O", 0.333, 0.4558, 0.737], ["O", 0.552, 0.1955, 0.5974], ["O", 0.6737, 0.9762, 0.6557], ["Al", 0.4505, 0.5012, 0.4331], ["Si", 0.2735, 0.5308, 0.6401], ["O", 0.8503, 0.8574, 0.1715], ["Si", 0.9415, 0.3579, 0.777], ["O", 0.9442, 0.2234, 0.0817], ["O", 0.8792, 0.1338, 0.8818], ["O", 0.9415, 0.2661, 0.6685], ["O", 0.9665, 0.4818, 0.7358], ["O", 0.4639, 0.5462, 0.9026], ["Si", 0.6887, 0.6963, 0.8241], ["O", 0.299, 0.1793, 0.0587], ["O", 0.3048, 0.7087, 0.169], ["Al", 0.6822, 0.4326, 0.7423], ["O", 0.6793, 0.2167, 0.992], ["O", 0.4462, 0.9781, 0.7468], ["Al", 0.0416, 0.1596, 0.6118], ["Al", 0.7575, 0.2147, 0.8679], ["O", 0.7253, 0.3074, 0.1838], ["O", 0.5401, 0.0669, 0.1208], ["Al", 0.7264, 0.865, 0.5658], ["O", 0.2089, 0.6382, 0.6944], ["O", 0.5407, 0.3665, 0.7804], ["Al", 0.5841, 0.0881, 0.9874], ["Al", 0.2017, 0.7893, 0.0847], ["O", 0.2505, 0.0069, 0.875], ["O", 0.2544, 0.8511, 0.736], ["O", 0.353, 0.2108, 0.6988], ["Al", 0.5117, 0.2273, 0.4532], ["O", 0.0423, 0.0425, 0.6987], ["Al", 0.0916, 0.004, 0.8362], ["O", 0.6531, 0.1596, 0.7749], ["Si", 0.2166, 0.5278, 0.3009], ["O", 0.8211, 0.9537, 0.4782], ["O", 0.5141, 0.6054, 0.1447], ["O", 0.3658, 0.54, 0.3035], ["O", 0.7655, 0.3397, 0.4056], ["O", 0.9688, 0.364, 0.4806], ["Al", 0.7589, 0.0744, 0.3929], ["O", 0.1642, 0.2421, 0.5732], ["Al", 0.8557, 0.6818, 0.4266], ["O", 0.6519, 0.4472, 0.0178], ["O", 0.2546, 0.0425, 0.5799], ["O", 0.066, 0.7753, 0.1513], ["Al", 0.4983, 0.2123, 0.7472], ["Al", 0.1205, 0.3678, 0.5037], ["Al", 0.9642, 0.9491, 0.5587], ["O", 0.1461, 0.475, 0.6], ["Al", 0.1743, 0.7349, 0.8049], ["O", 0.6054, 0.1377, 0.3737], ["Si", 0.6388, 0.3256, 0.077], ["Al", 0.2302, 0.0536, 0.026], ["O", 0.4231, 0.8507, 0.9245], ["O", 0.8089, 0.5433, 0.3941], ["O", 0.0194, 0.3056, 0.8826], ["O", 0.952, 0.3748, 0.2456], ["O", 0.2327, 0.9319, 0.0955], ["O", 0.5854, 0.5729, 0.4512], ["O", 0.8214, 0.7447, 0.8449], ["O", 0.0103, 0.8849, 0.8598], ["O", 0.0909, 0.857, 0.5333], ["O", 0.0298, 0.9612, 0.28], ["O", 0.9637, 0.7627, 0.3493], ["O", 0.1666, 0.6339, 0.3651], ["O", 0.5324, 0.3753, 0.432], ["O", 0.2008, 0.7369, 0.9452], ["Al", 0.8842, 0.4232, 0.3639], ["O", 0.0242, 0.7053, 0.7522], ["Si", 0.2965, 0.1711, 0.5778], ["Si", 0.4025, 0.2455, 0.0013], ["Si", 0.9835, 0.1921, 0.958], ["O", 0.882, 0.8649, 0.6629], ["O", 0.3575, 0.3483, 0.9216], ["Si", 0.4251, 0.4347, 0.84], ["Si", 0.3494, 0.9197, 0.8266], ["O", 0.3191, 0.8199, 0.4936], ["O", 0.0881, 0.0995, 0.957], ["O", 0.7838, 0.1597, 0.5381], ["O", 0.5, 0.2979, 0.0931], ["O", 0.6929, 0.9703, 0.2876], ["O", 0.4793, 0.7302, 0.3313], ["O", 0.6248, 0.9601, 0.9174], ["O", 0.1688, 0.4676, 0.1846], ["O", 0.9906, 0.6428, 0.5241], ["Al", 0.5887, 0.9277, 0.7679], ["Al", 0.0877, 0.7306, 0.4435], ["O", 0.6271, 0.7008, 0.9518], ["O", 0.5789, 0.8429, 0.4905], ["Si", 0.4191, 0.6574, 0.2255], ["O", 0.3568, 0.54, 0.5358], ["Al", 0.5633, 0.8374, 0.9934], ["O", 0.104, 0.2051, 0.2852], ["Al", 0.6212, 0.7158, 0.4232], ["Al", 0.1068, 0.3443, 0.2474], ["Al", 0.0413, 0.5851, 0.6569], ["Al", 0.5486, 0.0365, 0.2647], ["O", 0.3602, 0.2119, 0.4646], ["O", 0.1848, 0.4098, 0.3782], ["O", 0.6856, 0.5704, 0.7784], ["O", 0.7281, 0.404, 0.6024], ["O", 0.7535, 0.7231, 0.5264], ["Al", 0.0191, 0.0949, 0.3336], ["Si", 0.7213, 0.8498, 0.2242], ["O", 0.0102, 0.0815, 0.4876], ["Al", 0.238, 0.8987, 0.5812], ["Al", 0.8335, 0.3019, 0.5424], ["O", 0.4356, 0.9707, 0.3275]]}, "run_times": ["r²SCAN and HSE06 on the channel's crystal in our DFT code (4 atoms): 11 s on 16 vCPUs (Intel Xeon).", "melt and quench of the insulator on the channel with PET-MAD, 10 runs (304 atoms): 1,506 to 1,748 s each on 16 vCPUs (AMD EPYC).", "r²SCAN relaxation of the stack in our DFT code, 10 runs (394 atoms): 277 to 868 s each on 16 vCPUs (AMD EPYC, Intel Xeon).", "melt, quench and vibrations of the glass with PET-MAD, on its energy's gradient, 6 runs (122 atoms): 3,114 to 6,176 s each on 4 vCPUs (AMD EPYC, Intel Xeon).", "r²SCAN relaxation of the glass in our DFT code, 6 runs (122 atoms): 150 to 490 s each on 16 vCPUs (AMD EPYC, Intel Xeon).", "levels of the glass in our DFT code, once with HSE06 and twice with dielectric-dependent PBE0, 6 runs (122 atoms): 171 to 415 s each on 16 vCPUs (AMD EPYC, Intel Xeon)."]}